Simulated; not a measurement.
{"formula": "ZnInON", "space_group": "Pca2_1", "property": "quasiparticle band gap", "method": {"name": "G₀W₀ from r²SCAN with the DFT code's correction for the incomplete basis and the self-energy's off-diagonal terms, without phonons or spin–orbit coupling, but for the values that name the coupling", "program": "The DFT code, with the basis correction and the off-diagonal terms from", "known_error": "In our tests on 8 compounds of Zn, G₀W₀ from r²SCAN with the basis correction and the self-energy's diagonal alone missed 4 measured band gaps by 0.3 eV on average (by 11% in the median) and by 0.6 at worst, and was too wide in 3 and too narrow in 1. It lay from 0.13 eV below to 1.20 eV above the 4 measured optical gaps, which excitons can lower, and differed from them by 18% in the median. Spin–orbit coupling was included in those tests. This record also has the off-diagonal terms, which usually narrow the gaps of Zn's oxides. With them and with spin–orbit coupling, in 3 compounds of Zn, G₀W₀ from r²SCAN missed 3 measured band gaps by 0.2 eV on average (by 9% in the median) and by 0.3 at worst, and was too wide in 2 and too narrow in 1."}, "notes": ["For the gap with spin–orbit coupling, each band edge is moved as the coupling moves it in r²SCAN.", "Coordinates of k are in the reciprocal axes of the conventional cell."], "caution": "Some of these results are doubtful; see the notes after them.", "structure": {"cell": {"a": 5.875, "b": 6.817, "c": 5.464}, "sites": [["Zn", "4a", 0.0842, 0.1222, 0], ["In", "4a", 0.0801, 0.6324, 0.0019], ["O", "4a", 0.0925, 0.1096, 0.6263], ["N", "4a", 0.0721, 0.6387, 0.6116]], "relaxed_in": "r²SCAN", "starting_structure": "a calculated one from the Open Quantum Materials Database"}, "values": {"band_gap_eV": 1.38, "gap_type": "direct, or nearly so", "valence_top_at": "Γ", "conduction_bottom_at": "Γ", "least_direct_gap_eV": 1.38, "numerical_error_eV": 0.25, "quasiparticle_weight_at_valence_top": 0.72, "quasiparticle_weight_at_conduction_bottom": 0.78, "gap_between_the_same_states_in_r²SCAN_eV": 0.52, "gap_between_the_same_states_with_bare_exchange_eV": 7.2, "band_gap_with_spin_orbit_eV": 1.38, "least_direct_gap_with_spin_orbit_eV": 1.38}, "ground_state": {"method": "r²SCAN", "program": "dft", "energy_above_hull_meV_per_atom": 33, "band_gap_eV": 0.52, "magnetic_order": "none"}, "notes_on_the_results": {"notes": ["Other k-points, in another valley or along a flat band, lie so near an edge in energy that whether the gap is direct is too close to tell. Taken at face value, the valence band is 0.01 eV lower at a point near k = (0, 0.33, 0) than at Γ.", "On 256 k-points, with the screening and the empty bands cut off at 100 eV, G₀W₀'s gap is an unconverged 1.00 eV between the two states that form the edges with the basis correction, but before the bands mix. Extrapolating the mesh, from 128 and 256 points, changes that by +0.05 eV. The DFT code's own correction for the incomplete basis, taken from two further runs on 128 k-points, one without it and one with it and with the program's own choice of bands and screening cutoff, changes it by +0.39 eV. The self-energy's off-diagonal terms, which let the bands mix, are from one more run on that mesh, and change the gap by −0.05 eV. The numerical error is about ±0.25 eV, mostly from the basis. The basis's share of that error isn't measured for this crystal, but is taken as 40% of the correction, and at least 0.25 eV. That of the mixing isn't estimated, and is left out.", "Where r²SCAN mixes Zn's filled 3d levels into the valence top, the off-diagonal terms can undo part of that and raise the top, though no second code has checked by how much.", "The weights Z, the gaps between the same states and any remark on the bands' order are for the states before they mix.", "The compact d levels of Zn converge very slowly with the basis in GW, so where they form a band edge, the gap rests on the DFT code's correction for that basis, and may be off by a few tenths of an eV. Its accuracy isn't established for Zn, where the error may be larger.", "Spin–orbit coupling changes r²SCAN's gap by under 0.02 eV.", "The quasiparticle equation is linearised, but for the off-diagonal terms' effect, which is the difference between its roots with and without them. The weights Z are from the runs without the basis correction.", "The DFT code gives the quasiparticle levels and their correction for the basis, and our own scripts extrapolate them in k-points and interpolate them onto a denser mesh of k-points."]}, "run_times": {"this_property": ["G₀W₀@r²SCAN quasiparticle energies with their ground state, 2 runs (16 atoms, 569 bands, 100 eV screening cutoff): 34 s (32 k-points) and 71 s (64 k-points) on 16 vCPUs (AMD EPYC).", "G₀W₀@r²SCAN quasiparticle energies with their ground state, 2 runs (16 atoms, 569 bands, 100 eV screening cutoff): 55 s (128 k-points) and 6.7 min (256 k-points) on 60 vCPUs.", "r²SCAN single point with band energies, 3 runs (16 atoms, 120 k-points): from 20 s (bands at 13 k-points) to 26 s (bands at 17 k-points) on 4 vCPUs (AMD EPYC), summing to 71 s.", "G₀W₀@r²SCAN quasiparticle energies without the basis correction, with their ground state (16 atoms, 128 k-points, 569 bands, 100 eV screening cutoff): 44 min on 4 vCPUs (Intel Xeon).", "G₀W₀@r²SCAN quasiparticle energies with the basis correction, with their ground state (16 atoms, 128 k-points, 366 bands, 100 eV screening cutoff): 40 min on 4 vCPUs (Intel Xeon).", "G₀W₀@r²SCAN quasiparticle energies with the basis correction and off-diagonal terms, with their ground state (16 atoms, 128 k-points, 366 bands, 100 eV screening cutoff): 25 min on 4 vCPUs (Intel Xeon).", "r²SCAN+SOC single point with band energies (16 atoms, 72 k-points, with a search for the band edges over many further k-points): 19 s on 16 vCPUs (AMD EPYC).", "Together these used 16 vCPU-hours."]}}